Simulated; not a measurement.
{"title": "A matched pair for the selective deposition of Si: SiCl₄, with no inhibitor, on bare Si and on HfO₂", "precursor": "SiCl₄ [silicon tetrachloride]", "series": ["Selective deposition: each precursor, with no inhibitor, on two surfaces. The first is bare Si(100), with buckled dimers (p(2×2)), and the second is amorphous HfO₂ with 6.7 OH per nm²", "Selective deposition: SiCl₄ [silicon tetrachloride], with no inhibitor, on two surfaces. The first is bare Si(100), with buckled dimers (p(2×2)), and the second is each member in turn"], "method": "Plane-wave PAW DFT, on periodic slabs. Learned potentials quenched any glass and proposed the poses and paths, and r²SCAN+rVV10 refined the lowest, so it gives the structures, bond lengths and charges. The other functionals' energies are single points on those structures, with hybrids only where the slab has a gap. A lower pose or path may exist, and only a few sorts of first reaction were searched.", "known_errors": "Such calculations failed our test of whether they predict a measured selectivity. A kinetic rule, which we fixed beforehand, turned their energies into a call of growth on one surface, on the other, or with no selectivity. It was right for 22 of 50 published cases (44%), where always saying “no selectivity” is right for 25. Of the 25 selective cases it got 6 and had 3 backwards, and it called 9 of the other 25 selective. Where all the functionals agreed it was right for 19 of 38. On 24 further cases it got 11, as does that same guess. This tests the slabs, the energies and that rule together, and says nothing of any one energy's accuracy. The simpler comparisons of rates that are given here weren't tested themselves, and neither they nor the methods' agreement should be read as a forecast of whether or where a film grows. Each surface is one small, ideal patch, which is taken to stay as it is. A rate is that of the most reactive site that was found, however scarce, so a face with few such sites can seem as reactive as one with many. Steps, grain boundaries, dirt, later reactions, the precursor's decomposition in the gas and the growth of nuclei are left out, so a ratio of first steps' rates isn't a film's selectivity. This method's transition states missed our check against measurements: r²SCAN+rVV10 put 18 of 19, mostly of small molecules on silicon and metals, lower against the gas than experiments do, and was off by 0.38 eV on average (76% of their mean size, or 3.7 decades in a rate at 250 °C), and rev-vdW-DF2 by 0.30 eV (59%). A second check judged r²SCAN+rVV10's mean errors by pass marks that we fixed beforehand. Its measurements are mostly of small molecules, and its desorptions mostly of weakly bound ones, near 200 K. The 55 free-energy barriers to desorption from metals were 22% off, mostly too high, which passes, but is no better than guessing one value for all (rev-vdW-DF2 was 30% off, mostly too low, and misses). Without Au and Ag r²SCAN+rVV10's error is 32%, which would miss. The 31 on bare oxides and graphite were 18% off, which passes (rev-vdW-DF2 was 29% off, and misses). The 20 prefactors of desorption were 1.5 decades off, mostly too high, which only just passes, but is no better than guessing one value for all. The 16 free-energy barriers to a first reaction on metals were 26% off, mostly too low, which misses (rev-vdW-DF2 was 26% off, mostly too low, and misses). The 14 free-energy barriers to a layer's decomposition on metals were 51% off, mostly too high, which misses, and is no better than guessing one value for all (rev-vdW-DF2 was 50% off, and misses). The worst was four times too high, in a perfect layer that left its fragments no free site, and 3 more layers gave no value. The 10 chances that a precursor reacts at a collision were 4.2 decades off, too high in 8, which misses, and is no better than guessing one value for all (rev-vdW-DF2 was 4.0 decades off, too high in 8, and misses). About half of those references are our estimates from the dose that saturates a face, whereas the calculation is for its best site. The 12 chances that H₂ or CH₄ reacts at a collision with a metal were 1.6 decades off, too high in 12, which passes (rev-vdW-DF2 was 1.0 decades off, too high in 10, and passes). The 43 full layers' densities were 27% off, which misses. On metals the outcome was right for 42 of 43 molecules that react on heating, and 18 of 27 that leave whole, which misses. Another 5 of its slowest cases hadn't ended. No rate was checked for a precursor of Mo, Ru or Hf, on a native oxide, or for any precursor on a layer.", "definitions": "Energies are electronic ones, in eV, with no zero-point term. A binding energy, a top and a reaction energy count from the surface and the molecule apart, and are negative where they lie lower. A reaction's top is its highest saddle, or what stands in for one, and its products may lie higher still. Its barrier is that top above the whole molecule's bound state, as it's given. No barrier was searched between that state and the gas or a path's start, so the desorption barrier is taken as the binding's size. A reaction's values are those of the site where its path was followed, and its product may lie lower at another. A table of the fastest reaction's rates takes each method's own fastest at each temperature. Where an earlier saddle is given, though, it does lie between the gas and the bound state, and the top is the highest after it. A star marks what is bound to the surface, and ·H a molecule or ligand that has taken up a hydrogen.", "rates": {"about": "Rates are by transition-state theory, from each named method's energies on r²SCAN+rVV10's structures, with a value for each temperature. The spread is the range of the methods' logarithms. rev-vdW-DF2 and optB88-vdW are close kin, so their agreement shows little. Gases are ideal, with their translation, rigid rotation, symmetry number and spin. Calculated vibrations are r²SCAN+rVV10's harmonic ones, of the whole molecule and of the surface's light atoms that it engages. A small imaginary one counts as real, and any under 50 cm⁻¹ is raised to that. Estimated vibrations come from a rule of ours, which turns a gas's rigid motions into soft vibrations and is fitted to calculated ones, so their prefactors are only typical ones. On 919 calculated states, most of them outside that fit, it misses the free energy's thermal part by 12% on average (about 13-fold in a rate at 280 °C), and by far more with bulky ligands, so it's shifted to match a like calculated state where there is one. Every site is taken to cover 0.2 nm², to match the calculated one, to ignore its neighbours and to trap each molecule that strikes it while it's empty. Desorption follows from that by detailed balance. Where an earlier saddle lies between the gas and the bound molecule, desorption has to cross that too. “At once” marks a constant over kT/h, about 10¹³ s⁻¹, where this theory fails and no spread is given. A reaction's rate is how fast an unreacted site is converted for good, if that were its only reaction. A product can fall back until its by-product leaves, or until a further step uses it up, which is assumed to take a second. Only the time that a site spends unreacted is counted, so a rate can exceed that step's. The rate includes the wait for a molecule, so it can't exceed the collisions, and methods that all reach that limit may still differ on the barrier. Tunnelling, other conformers and a weakly bound molecule's free gliding are left out, so the spread isn't the whole error. These are single steps on an ideal face, and not rates of growth.", "celsius": [400, 500, 600], "pressures_Pa": {"precursor": 10}}, "surfaces": {"bare Si": {"is": "bare Si(100), with buckled dimers (p(2×2))", "note": "The p(2×2) buckling stands in for the real face's closely related c(4×2).", "slab's_band_edges_from_the_vacuum_eV": {"r²SCAN+rVV10": {"highest_filled": -5.35, "lowest_empty": -4.9}, "HSE06-D3(BJ)": {"highest_filled": -5.51, "lowest_empty": -4.7}}}, "HfO₂": {"is": "amorphous HfO₂ with 6.7 OH per nm²", "note": "This is one patch of 1.2 nm² of one glass, whose sites differ from each other and from other patches'.", "slab's_band_edges_from_the_vacuum_eV": {"r²SCAN+rVV10": {"highest_filled": -5.69, "lowest_empty": -1.4}, "HSE06-D3(BJ)": {"highest_filled": -6.39, "lowest_empty": -1.07}}}}, "precursor_on_the_clean_surfaces": {"bare Si": {"cell": "1.18 nm², 72 atoms before the gas, 2×2 k-points and 510 eV", "doubts": ["Scissions were searched for within a row of dimers. One across the trough between two rows is given only if a pose fell that way, and its top might be lower, as one molecule's was by 0.25 eV."], "whole_molecule": {"held_by": "no bond or hydrogen bond, going by distances", "shortest_distances_Å": {"its Cl to the face's Si": 3.26}, "binding_energy_eV": {"r²SCAN+rVV10": -0.42, "rev-vdW-DF2": -0.43, "optB88-vdW": -0.55, "HSE06-D3(BJ)": -0.63, "spread": "0.21 eV (50%)"}, "vibrations": "calculated", "desorption": {"log10_rate_constant_per_second": {"r²SCAN+rVV10": ["at once", "at once", "at once"], "rev-vdW-DF2": ["at once", "at once", "at once"], "optB88-vdW": [12.3, 12.7, 13.0], "HSE06-D3(BJ)": [11.7, 12.2, 12.5]}}}, "fastest_reaction_by_r²SCAN+rVV10_at_500_C": {"equation": "SiCl₄ → SiCl₃* + Cl* (one of its paths)", "doubts": ["Some of these results are doubtful; see the notes after them."], "sort": "scission of its Si–Cl bond", "lengths_at_its_top_Å": {"Si–Cl, parting": 2.06, "Si–Si, forming": 2.9, "Cl–Si, forming": 3.98}, "barrier_eV": {"r²SCAN+rVV10": 0.35, "rev-vdW-DF2": 0.3, "optB88-vdW": 0.31, "HSE06-D3(BJ)": 0.34, "spread": "0.05 eV (14%)"}, "top_eV": {"r²SCAN+rVV10": -0.07, "rev-vdW-DF2": -0.13, "optB88-vdW": -0.23, "HSE06-D3(BJ)": -0.28, "spread": "0.21 eV"}, "vibrations": "calculated", "log10_prefactor_per_second_at_500_C": 12.2, "notes_on_the_results": {"doubts": ["Another proposed path, which might be lower, came to nothing in DFT."]}}, "other_reactions": [{"equation": "SiCl₄ → SiCl₃* + Cl* (one of its paths)", "notes_on_the_results": {"doubts": ["No path was found."]}}]}, "HfO₂": {"cell": "1.19 nm², 105 atoms before the gas, 1×1 k-points and 540 eV", "whole_molecule": {"held_by": "2 bonds between its Si and the face's O, 1 bond between its Cl and the face's Hf and 3 hydrogen bonds between its Cl and the face's H", "shortest_distances_Å": {"its Si to the face's O": 1.78, "its Cl to the face's Hf": 2.67, "its Cl to the face's H": 2.17}, "its_most_stretched_bond": "Si–Cl, by 15%", "bader_charge_of_the_bound_molecule_e": 0.07, "binding_energy_eV": {"r²SCAN+rVV10": -1.48, "rev-vdW-DF2": -1.16, "optB88-vdW": -1.3, "HSE06-D3(BJ)": -1.65, "ωB97M-V": -1.53, "spread": "0.49 eV (33%)"}, "vibrations": "calculated", "desorption": {"log10_prefactor_per_second_at_500_C": 14.5, "log10_rate_constant_per_second": {"r²SCAN+rVV10": [6.5, 7.5, 8.3], "rev-vdW-DF2": [7.7, 8.6, 9.3], "optB88-vdW": [8.0, 8.8, 9.5], "HSE06-D3(BJ)": [6.1, 7.2, 8.1], "ωB97M-V": [6.7, 7.7, 8.5], "spread": [1.9, 1.6, 1.4]}}}, "fastest_reaction_by_r²SCAN+rVV10_at_500_C": {"equation": "O–H* + SiCl₄ → O–SiCl₃* + HCl", "doubts": ["Some of these results are doubtful; see the notes after them."], "sort": "exchange of its Cl with the face's O–H", "lengths_at_its_top_Å": {"O–H, parting": 0.99, "Si–Cl, parting": 2.66, "H–Cl, forming": 2.02, "Si–O, forming": 1.68}, "earlier_saddle_on_the_way_to_the_bound_molecule_eV": {"r²SCAN+rVV10": -0.42, "rev-vdW-DF2": -0.26, "optB88-vdW": -0.44, "HSE06-D3(BJ)": -0.55, "ωB97M-V": -0.49, "spread": "0.29 eV (69%)"}, "barrier_eV": {"rev-vdW-DF2": 0.67, "optB88-vdW": 0.64, "HSE06-D3(BJ)": 0.78, "ωB97M-V": 0.83}, "top_eV": {"rev-vdW-DF2": -0.49, "optB88-vdW": -0.66, "HSE06-D3(BJ)": -0.88, "ωB97M-V": -0.7}, "reaction_energy_with_the_by_product_in_the_gas_eV": {"r²SCAN+rVV10": -0.86, "rev-vdW-DF2": -0.73, "optB88-vdW": -0.88, "HSE06-D3(BJ)": -1.03, "ωB97M-V": -0.93, "spread": "0.30 eV (35%)"}, "desorption_barrier_of_the_by_product_eV": {"r²SCAN+rVV10": 0.32, "rev-vdW-DF2": 0.27, "optB88-vdW": 0.33, "HSE06-D3(BJ)": 0.35, "ωB97M-V": 0.29, "spread": "0.08 eV (25%)"}, "vibrations": "calculated", "log10_prefactor_per_second_at_500_C": 14.3, "notes_on_the_results": {"doubts": ["Another proposed path, which might be lower, came to nothing in DFT.", "Its path starts from a form in which the molecule has made a five-fold adduct. The one way there that DFT traced has a saddle above the rest of its path, at about -0.42 eV in r²SCAN+rVV10. The bound molecule lies behind that too, so it counts in the rate from the gas, but not in the barrier from there. Another way might be lower."]}}, "other_reactions": [{"equation": "SiCl₄ → SiCl₃* + Cl* (one of its paths)", "notes_on_the_results": {"doubts": ["No path was found."]}}, {"equation": "SiCl₄ → SiCl₃* + Cl* (one of its paths)", "doubts": ["Some of these results are doubtful; see the notes after them."], "r²SCAN+rVV10": {"earlier_saddle_on_the_way_to_the_bound_molecule_eV": -0.42, "top_eV": -1.22}, "notes_on_the_results": {"doubts": ["At 500 °C its product mostly falls back.", "Its path starts from a form in which the molecule has made a five-fold adduct. The one way there that DFT traced has a saddle above the rest of its path, at about -0.42 eV in r²SCAN+rVV10. The bound molecule lies behind that too, so it counts in the rate from the gas, but not in the barrier from there. Another way might be lower."]}}]}}, "comparison": {"about": "These are calculated steps on ideal slabs, and no forecast of whether or where a film grows, even where the methods agree. A rule that we built on such steps called 22 of 50 published cases of selective deposition rightly (44%), where always saying “no selectivity” gets 25. What follows comes from the same states as the rates above. The precursor's uptake is how often an empty site gains it for at least a second. Where the bound molecule stays that long, every collision is assumed to count, less any that a calculated saddle before that state turns back. Otherwise it's the collisions times the chance of its likeliest reaction that leaves its central atom there. It has a range where a product can fall back or carry that atom off, or where the whole molecule, if it ignored its neighbours, would fill most sites but leaves within a second, as the further step that uses that state up takes a second or no time. Where r²SCAN+rVV10 has a by-product leave within that second, its calculated exit is the further step, and gives no range.", "log10_of_the_precursor's_uptake_on_bare Si_over_that_on_HfO₂": {"r²SCAN+rVV10": [-2.2, -1.8, -1.6], "rev-vdW-DF2": [-0.6, -0.6, "-1.6 to -0.3"], "optB88-vdW": [-1.1, -0.9, -1.5], "HSE06-D3(BJ)": [-1.5, -1.3, -1.2], "spread": [1.6, 1.2, 1.3]}, "at_500_C": "By r²SCAN+rVV10, on bare Si the precursor is taken up by reacting (SiCl₄ → SiCl₃* + Cl* (one of its paths)), at about 10^1 s⁻¹. On bare Si that reaction may have an easier way than the one that is given, so the rate may be too low. On bare Si a reaction whose path wasn't found could be faster. On HfO₂ the precursor is taken up by reacting (O–H* + SiCl₄ → O–SiCl₃* + HCl), at about 10^2 s⁻¹. On HfO₂ that reaction may have an easier way than the one that is given, so the rate may be too low. On HfO₂ a reaction whose path wasn't found could be faster. Its calculated uptake is at least tenfold faster on HfO₂ by r²SCAN+rVV10 and HSE06-D3(BJ), but within tenfold on the two by rev-vdW-DF2 and optB88-vdW. It's over 1 s⁻¹ on both by all 4 methods."}, "run_times": {"about": "Measured hours of all the calculations that this pair draws on, most of which other records share. A card is a GPU.", "programs": ["dft", "dft", "PET-MAD-S 1.6.0", "simple-dftd3 1.7"], "r²SCAN+rVV10": {"core_hours": 236.35}, "rev-vdW-DF2": {"core_hours": 12.38}, "optB88-vdW": {"core_hours": 11.94}, "HSE06-D3(BJ)": {"core_hours": 64.03, "card_hours": 0.01}, "ωB97M-V": {"core_hours": 146.26, "card_hours": 0.01}, "searches, and other runs": {"core_hours": 86.14, "card_hours": 0.13}}}